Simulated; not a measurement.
{"fragment": "CpH", "formula": "C5H6", "abbreviations": {"CpH": "cyclopentadiene, C5H6"}, "face": "NiAl(110)", "about": "Part of a network of reactions for the thermal atomic layer deposition of NiAl on itself. The slab was cut from the crystal at rev-vdW-DF2's lattice (a = 2.881 Å), and is 6.2 Å thick, with its lowest 50% of atoms held and Al and Ni outermost. In rev-vdW-DF2 it had the lowest surface energy of 8 endings of 5 low-index faces that aren't polar, each in its smallest cell, at chemical potentials midway between those of the film's equilibria with its two neighbouring solids. In rev-vdW-DF2's tests of this slab with Cl, CO and an adatom, a finer k-mesh than the energies' moved an energy of adsorption by up to 0.02 eV (1.2%), a wider cell (where the site was the same) by 0.01 eV (1.1%), and more held layers by 0.04 eV (2.9%), where the percentages are of those energies' mean size.", "method": "Plane-wave PAW DFT. rev-vdW-DF2 made the structures and vibrations, from starts that learned potentials proposed, and r²SCAN+rVV10, optB88-vdW and RPBE are single points on those structures. optB88-vdW is close kin to rev-vdW-DF2, so their agreement shows little, and RPBE has no dispersion, so it binds large fragments too weakly. A star marks what is adsorbed. Each fragment is alone in its cell on a clean face, where a film that grows is crowded and rough. Energies are electronic, with no zero-point energy unless they say so. The slab is Al32Ni32, with its lowest 32 atoms held, in a cell of 0.94 nm² by 22.5 Å, with a dipole correction. Its k-mesh is 2×2 shifted for structures and 3×3 for energies, which are extrapolated from a Gaussian smearing of 0.2 eV. Each energy had a search for lower electronic states. rev-vdW-DF2's also tested for a magnet, and the other methods have spin only where it found one. Free molecules and solids were relaxed in rev-vdW-DF2 too, in cells and meshes of their own, and each method has one cutoff for them and the slab. Atoms count as bonded within 1.22 times the sum of their covalent radii plus 0.1 Å, and hollows of different stacking aren't told apart. Wavenumbers are with the slab held still, so by the reduced mass the stretch of a bond to one of its atoms is too low, by up to about half where that atom is much the lighter.", "search": "The learned potential PET-MAD relaxed 112 starts, which were made by docking it at random sites. It then tried 96 changes to the lowest. Another learned potential relaxed 144 more starts. DFT relaxed 5 of the proposed structures.", "known_errors": ["Against 9 binding energies of H, O and small molecules on Ru, Rh and Ir, derived from measurements, the mean absolute error was 0.33 eV (29% of the mean size) in rev-vdW-DF2, 0.49 (43%) in r²SCAN+rVV10, 0.33 (29%) in optB88-vdW and 0.29 (25%) in RPBE. In rev-vdW-DF2, all of them were too strong. RPBE's error is mostly that of NH₃ and two alkanes, which it binds too weakly or not at all. In rev-vdW-DF2, 7 differences between them of over 0.2 eV (0.61 on average) were 25% off, and 100% had the right sign. So rev-vdW-DF2 missed our pass mark (0.2 eV and 25%, with differences under 50% off and 85% right in sign). Trends between faces are barely tested. No measured case had a halogen, a precursor or a large ligand, or was on Mo or a compound.", "A random 75 early fragments were searched again, about three times as hard and from another seed. In rev-vdW-DF2 that found a state over 0.1 eV lower (3% of a mean formation energy) in 6 of them, by at most 0.8 eV. The larger ones among them had had about 50 to 65 starts on PET-MAD, where later ones have 112."], "adsorption_energy_eV": {"reaction": "CpH(g) → CpH*", "rev-vdW-DF2": -0.67, "r²SCAN+rVV10": -0.94, "optB88-vdW": -0.52, "RPBE": 0.51, "range": "1.45 eV, 220% of their mean size (0.42 eV without RPBE)", "signs": "differ, but only by RPBE's"}, "formation_energy_eV": {"reaction": "5 CH4(g) → CpH* + 7 H2(g)", "rev-vdW-DF2": 5.33, "r²SCAN+rVV10": 5.83, "optB88-vdW": 5.45, "RPBE": 7.01, "range": "1.68 eV, 28% of their mean size (0.50 eV without RPBE)", "signs": "agree"}, "desorption": {"about": "Whole, by detailed balance with an ideal gas, assuming that every collision sticks with no barrier, on 15 sites a nm². It may react sooner. The adsorbate's atoms vibrate harmonically on a rigid slab, with imaginary modes and those under 50 cm⁻¹ raised to that, which understates the entropy of what is loosely bound.", "°C": [200, 300, 400], "rev-vdW-DF2_zero_point_change_on_adsorbing_eV": 0.01, "free_energy_of_adsorption_at_10_Pa_eV": {"rev-vdW-DF2": [0.67, 0.94, 1.22], "r²SCAN+rVV10": [0.41, 0.68, 0.95]}, "log10_rate_constant_per_s": {"rev-vdW-DF2": [11.1, 12.3, 13.0], "r²SCAN+rVV10": [8.3, 9.9, 11.1], "range": [2.8, 2.4, 1.9]}, "unbound_at_this_structure_or_too_weakly_bound_for_a_rate_in": ["optB88-vdW", "RPBE"]}, "in_rev-vdW-DF2": {"bonded": "C to 1 Al and 1 Ni (×2); C to 1 Ni (×2)", "bonds_to_the_slab_Å": {"C1–Ni(s)": [2.15], "C1–Al(s)": [2.5], "C3–Ni(s)": [2.15], "C3–Al(s)": [2.5], "C5–Ni(s)": [2.08], "C10–Ni(s)": [2.08]}, "own_bonds_Å": {"C1–C3": 1.49, "C3–C5": 1.44, "C5–C7": 1.52, "C1–C10": 1.44, "C7–C10": 1.52}, "bader_charge_e": -0.63, "bader_charges_e": {"C1": -0.25, "C3": -0.25, "C5": -0.16, "C7": -0.01, "C10": -0.16}, "work_function_eV": {"clean": 4.89, "with_it": 3.96}, "d_band_centre_of_the_bonded_atoms_when_clean_eV": -1.53, "largest_move_of_a_slab_atom_Å": 0.28, "wavenumbers_cm-1": "100 104 121 230 277 299 427 545 701 719 768 792 846 887 898 939 946 958 1033 1038 1085 1199 1230 1261 1302 1342 1440 2839 2853 3055 3062 3070 3074", "poses_and_their_eV_above_it_on_the_structures_mesh": [["C to 1 Al and 1 Ni (×2); C to 1 Ni (×2)", 0.0], ["C to 1 Ni (×2)", 0.1], ["no bond to the slab", 0.12], ["C to 1 Ni (×2); C to 1 Al and 1 Ni; C to 1 Al", 0.13]], "structure_Å": "C1 0.00 0.00 1.95; H2 0.38 -0.95 2.34; C3 0.86 1.22 1.95; H4 1.88 1.18 2.34; C5 0.01 2.37 2.07; H6 0.41 3.28 2.53; C7 -1.36 1.87 2.51; H8 -2.23 2.49 2.19; H9 -1.40 1.90 3.62; C10 -1.37 0.41 2.07; H11 -2.10 -0.26 2.52; Al(s) 1.48 -0.13 -0.06; Ni(s) -1.07 -0.12 0.09; Ni(s) 0.62 2.27 0.09"}, "run_times": ["a search for a fragment's poses with the learned potential PET-MAD (75 atoms): 558 s on 16 vCPUs (AMD EPYC).", "relaxations with a learned potential, and not DFT (75 atoms): 17 s on one shared H100.", "rev-vdW-DF2 relaxation of a slab, 6 runs (64 to 75 atoms): 23 to 205 s each on 16 vCPUs (AMD EPYC).", "rev-vdW-DF2 single point on a slab, with a search for lower electronic states, 3 runs (64 to 75 atoms): 11 to 210 s each on 16 vCPUs (AMD EPYC).", "r²SCAN+rVV10 single point on a slab, with a search for lower electronic states, 2 runs (64 to 75 atoms): 71 to 113 s each on 16 vCPUs (AMD EPYC).", "optB88-vdW single point on a slab, with a search for lower electronic states, 2 runs (64 to 75 atoms): 18 to 42 s each on 16 vCPUs (AMD EPYC).", "RPBE single point on a slab, with a search for lower electronic states, 2 runs (64 to 75 atoms): 17 to 29 s each on 16 vCPUs (AMD EPYC).", "rev-vdW-DF2 force constants of an adsorbate by finite differences in the DFT code, 2 runs (75 atoms): 395 to 569 s each on 16 vCPUs (AMD EPYC)."]}